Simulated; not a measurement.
{"title": "HF breaking the last Si–O back bond of (*O)SiCl₃, on α-cristobalite SiO₂(101) with 4.9 single silanols per nm² (after 2 HCl)", "sort": "cleavage of the last back bond", "process": "chemical etching, by neutral molecules or atoms in a vacuum, with no ions, light or solvent", "equation": "(*O)SiCl₃ + HF(g) → *OH + SiCl₃F(g)", "notation": "A star marks an atom that is bound to the rest of the solid, a dot a dangling bond, and (g) one molecule or atom in the gas.", "surface": "α-cristobalite SiO₂(101) with 4.9 single silanols per nm². On the reacting Si atom, Cl took the place of OH. The surface had already been through (*O)₃SiCl + HCl(g) → (*O)₂SiCl₂ + *OH. Then came (*O)₂SiCl₂ + HCl(g) → (*O)SiCl₃ + *OH. Each earlier step gave the lowest such product that a search found, whatever its barrier.", "molecules": ["HF, hydrogen fluoride"], "series": [{"series": "A molecule breaks one of a surface atom's bonds (the proton's relay: none; the surface: α-cristobalite SiO₂(101) with 4.9 single silanols per nm²; the site: 1; the bond: to *O (a back bond); the atom's end groups: Cl₃; the atom's bonds to the solid: 1; the earlier steps: 2 × HCl)", "what_changes": "the etchant", "here": "HF"}, {"series": "A molecule breaks one of a surface atom's bonds (the etchant: HF; the proton's relay: none; the atom's end groups: Cl₃; the atom's bonds to the solid: 1; the earlier steps: 2 × HCl; the kind of bond: one to the solid)", "what_changes": "the surface and its site", "here": "α-cristobalite SiO₂(101) with 4.9 single silanols per nm²; site 1; (*O)SiCl₃; bond to *O (a back bond)"}, {"series": "A molecule breaks one of a surface atom's bonds (the etchant: HF; the proton's relay: none; the surface: α-cristobalite SiO₂(101) with 4.9 single silanols per nm²; the site: 1; the atom's end groups at first: Cl; the kind of bond: one to the solid; the earlier steps' gas: HCl)", "what_changes": "the number of earlier steps on that atom", "here": "2, (*O)SiCl₃, bond to *O (a back bond)"}], "method": {"slab": "The slab was cut from the bulk crystal, with two sheets of tetrahedra. Its lowest layers are held at the bulk's places, and their cut bonds are capped with H. Its top was annealed with the learned potential PET-MAD-S 1.6, and r²SCAN+rVV10 then chose among several forms. For this record DFT relaxed all but the 40 held atoms of the slab's 115 (Si₃₂H₁₇O₆₃Cl₃), in a periodic cell of 12.86 by 12.86 Å at 99° (1.63 nm²) that is 25 Å high. The cell's sides and the held atoms' places were set beforehand, with our DFT code, another plane-wave PAW code.", "dft": "Plane-wave PAW DFT in VASP 6.6.1, with a cutoff of 500 eV, the Γ point alone, Gaussian smearing of 0.01 eV and a dipole correction. Each gas is one molecule in a box, at the same cutoff. The PAW datasets are VASP's Cl_h, F_GW_new, H_GW, O_GW_new and Si, whose projectors are applied in real space on slabs. Structures were converged on r²SCAN+rVV10's own forces, to 0.03 eV/Å unless a doubt says otherwise, by our optimiser, in which a learned potential only chooses the next point. Each energy is then a single point from a fresh start, with its total moment held at a whole number. Where a closed shell on a slab had orbitals that polarise easily, or a narrow gap, a start with opposed moments was tried too, and a triplet if that won, if the gap was narrow or, in r²SCAN+rVV10, if one atom had filled and empty levels close together. A molecule with a small gap was tried at other total moments. Other methods began from r²SCAN+rVV10's moments, and on a slab kept an open shell's total. The lowest state is given, and that search can miss a lower one. The values in HSE06-D3(BJ), rev-vdW-DF2 and RPBE are such single points on r²SCAN+rVV10's structures, and not those methods' own minima or saddles. RPBE has no dispersion term, so can put a state that dispersion binds, as it does a large adsorbed molecule, far too high. Short launches in RPBE start each run, seed its spins, and print the charges of r²SCAN+rVV10's orbitals, which they then hold still. Their energies and forces, of which VASP can warn, aren't used. HSE06's exact exchange is on VASP's coarser grid (PRECFOCK = Fast), which by an estimate puts about 1% of such cases off by 0.02 to 0.05 eV, or over 10% of a small value.", "search": "Paths were searched with the potential PET-MAD (PET-MAD-S 1.6, learned from r²SCAN without spin), with D3(BJ) added. From 1 choice of reacting atoms it relaxed 164 poses with the bonds half made, tried to climb from 14 of them to saddles, and drove the bonds from 16 other starts, and found 30 paths, repeats included. 6 of the lowest paths were then tried in DFT. The record gives one that runs downhill from the gas if there is one, and otherwise the lowest, preferring those without side reactions. Each saddle has a negative curvature in DFT, and was followed down on both sides. A lower path, or another reaction altogether, may exist. Any barrier between the gas and the path's start wasn't searched for in DFT. Beside those counts, a second search from 32 new starts, with another learned potential, offered DFT two further paths. The lowest product was also sought by a second search, from new starts.", "clusters": "A value “on a cluster” is the slab's in HSE06-D3(BJ), plus the named method's less HSE06-D3(BJ)'s on H4Cl3FOSi2, which is cut from each structure around the reacting atoms, with H on its 3 cut bonds. A gas is its own cluster. Those runs are PySCF's, all-electron and scalar-relativistic (X2C), with density fitting and no counterpoise correction. The functionals are in x2c-TZVPPall with added diffuse functions, and the VV10 and rVV10 terms are evaluated on densities that were converged without them. CCSD(T) is on restricted Hartree–Fock orbitals in x2c-TZVPPall, with a frozen core, and without the empty natural orbitals that MP2 and HSE06 hardly fill. MP2 adds those orbitals and the step to x2c-QZVPPall with diffuse functions, without extrapolating. Whatever the cluster leaves out, such as most of a molecule's binding by dispersion, stays the hybrid's. As a test of the cut, the change from r²SCAN+rVV10 to HSE06-D3(BJ) in the barrier differs by 0.01 eV between cluster and slab, or 1% of that value. In six steps of deposition, ωB97M-V's values on a cluster lay a mean 0.07 eV (6%) from its values on the whole slab in our DFT code, mostly binding more, and 0.19 eV (25%) for one adsorption.", "zero_point_terms": "They are harmonic, from the vibrations of 8 atoms at and around the reacting bonds, with all the others held. DFT's are from central differences of 0.03 Å, which soften the turning of an X–H, so that a free H₂'s or HF's reads up to about 200i cm⁻¹. "}, "known_errors": ["Where 17 saddles from the same search were set against experiments, mostly for small molecules on silicon and metals, r²SCAN+rVV10's energy from the gas was off by 0.38 eV on average (70% of their mean size), and too low in 16. Against seven measured activation energies of eliminations from silanes, halodisilanes and germanes in the gas, r²SCAN+rVV10 with zero-point terms was off by 0.18 eV on average (8%), and missed our mark on the changes between like reactions (0.28 eV off, or about 100% of their mean size). On those molecules ωB97M-V (7%) and CCSD(T) (5%) met our marks. The highest step of one atom's removal didn't predict the measured activation energies of eight whole etches of Si and SiO₂, and missed our mark. Three of those, all by halogens or their atoms, had a stage for which no path to a stable product was found, and the other five were off by 0.8 eV on average (about 80%). These checks, and any counts of repeated searches, are from calculations in our DFT code, another code. The quickest 26 of 28 steps that were searched afresh in both codes had the same sort of outcome, though in one a search found only a part of the path. Their r²SCAN+rVV10 barriers and other energies differed by a mean 0.018 eV (under 2%), and by at most 0.05 eV but for two reaction energies (0.13 and 0.28 eV), whose searches probably found different products. The other 2 weren't compared.", "In a random 44 steps with a whole barrier, a harder search from another seed moved that by a mean 0.04 eV (3%), and lowered no highest saddle by over 0.05 eV, but in two it found only a barrier 0.3 or 0.5 eV (5 or 48%) higher. Of eight with a partial or stray path, it lowered one by 1.05 eV (75% of those barriers' mean). Of 11 with no barrier, it gave a saddle in one. ", "Energies are electronic ones, extrapolated to no smearing, with no zero-point, thermal or entropy terms and no spin–orbit coupling. They hold for this slab and coverage, and the slab's size wasn't varied for this case.", "A surface that earlier steps prepared may not be in its lowest form. "], "reacting_bonds": {"mechanism_searched": "The reacting Si atom gains F, and the O atom from which it parts gains H.", "site_and_mechanism": "directly", "bonds_to_form": ["Si81–F116", "O85–H117"], "bonds_to_break": ["F116–H117", "Si81–O85"]}, "outcome": "Two saddles were found on the path.", "values": [{"quantity": "barrier", "definition": "The energy of saddle 1 less that of the adsorbed complex. It's the path's largest rise from a minimum to a later saddle. The path itself starts 0.24 eV above the latter, and no barrier between those two was calculated.", "eV": {"r²SCAN+rVV10": 1.61, "CCSD(T) on a cluster": 1.84, "HSE06-D3(BJ)": 1.71, "rev-vdW-DF2": 1.56, "RPBE": 1.64, "ωB97M-V on a cluster": 1.72}, "agreement": "The slab's 3 methods with dispersion span 0.15 eV, or 9% of r²SCAN+rVV10's value.", "zero_point_term_to_add_eV": {"r²SCAN+rVV10": -0.09}}, {"quantity": "saddle's energy from the gas", "definition": "The energy of saddle 1 less that of the reactants apart. It's negative where the saddle lies below the gas's level.", "eV": {"r²SCAN+rVV10": 0.9, "CCSD(T) on a cluster": 1.26, "HSE06-D3(BJ)": 1.11, "rev-vdW-DF2": 0.92, "RPBE": 1.43, "ωB97M-V on a cluster": 1.11}, "agreement": "The slab's 3 methods with dispersion agree on the sign, and span 0.21 eV, or 23% of r²SCAN+rVV10's value. RPBE, without dispersion, has the same sign as r²SCAN+rVV10.", "zero_point_term_to_add_eV": {"r²SCAN+rVV10": -0.01}}, {"quantity": "reverse barrier", "definition": "The energy of saddle 1 less that of the path's end. It's the largest such rise on the way back from the path's end.", "eV": {"r²SCAN+rVV10": 1.27, "CCSD(T) on a cluster": 1.47, "HSE06-D3(BJ)": 1.33, "rev-vdW-DF2": 1.21, "RPBE": 1.84, "ωB97M-V on a cluster": 1.36}, "agreement": "The slab's 3 methods with dispersion span 0.12 eV, or 9% of r²SCAN+rVV10's value.", "zero_point_term_to_add_eV": {"r²SCAN+rVV10": -0.11}}, {"quantity": "adsorption energy", "definition": "The energy of the adsorbed complex less that of the reactants apart. It's negative where the gas binds, before it reacts. Only places near the reacting sites were searched.", "eV": {"r²SCAN+rVV10": -0.7, "CCSD(T) on a cluster": -0.58, "HSE06-D3(BJ)": -0.59, "rev-vdW-DF2": -0.65, "RPBE": -0.21, "ωB97M-V on a cluster": -0.61}, "agreement": "The slab's 3 methods with dispersion agree on the sign, and span 0.11 eV, or 16% of r²SCAN+rVV10's value. RPBE, without dispersion, has the same sign as r²SCAN+rVV10.", "zero_point_term_to_add_eV": {"r²SCAN+rVV10": 0.09}}, {"quantity": "reaction energy", "definition": "The energy of the products apart less that of the reactants apart. It's negative where the step releases energy. The surface after was relaxed from this path's end, and may not be in its lowest form.", "eV": {"r²SCAN+rVV10": -0.05, "CCSD(T) on a cluster": 0.11, "HSE06-D3(BJ)": 0.12, "rev-vdW-DF2": -0.04, "RPBE": -0.69, "ωB97M-V on a cluster": 0.08}, "agreement": "The slab's 3 methods with dispersion disagree on the sign, and span 0.17 eV. RPBE, without dispersion, has the same sign as r²SCAN+rVV10. CCSD(T) on a cluster has the opposite sign to r²SCAN+rVV10. ωB97M-V on a cluster has the opposite sign to r²SCAN+rVV10.", "zero_point_term_to_add_eV": {"r²SCAN+rVV10": 0.09}}, {"quantity": "reaction energy before anything leaves", "definition": "The energy of the path's end less that of the reactants apart.", "eV": {"r²SCAN+rVV10": -0.36, "CCSD(T) on a cluster": -0.21, "HSE06-D3(BJ)": -0.21, "rev-vdW-DF2": -0.29, "RPBE": -0.4, "ωB97M-V on a cluster": -0.25}, "agreement": "The slab's 3 methods with dispersion agree on the sign, and span 0.15 eV, or 42% of r²SCAN+rVV10's value. RPBE, without dispersion, has the same sign as r²SCAN+rVV10.", "zero_point_term_to_add_eV": {"r²SCAN+rVV10": 0.1}}, {"quantity": "desorption energy of what leaves", "definition": "The energy of the products apart less that of the path's end. It includes the surface's relaxation afterwards, and no barrier to it was searched for.", "eV": {"r²SCAN+rVV10": 0.31, "CCSD(T) on a cluster": 0.32, "HSE06-D3(BJ)": 0.34, "rev-vdW-DF2": 0.25, "RPBE": -0.29, "ωB97M-V on a cluster": 0.33}, "agreement": "The slab's 3 methods with dispersion agree on the sign, and span 0.09 eV, or 29% of r²SCAN+rVV10's value. RPBE, without dispersion, has the opposite sign to r²SCAN+rVV10.", "zero_point_term_to_add_eV": {"r²SCAN+rVV10": -0.01}}], "rate_constants": {"about": "log₁₀ of rates in s⁻¹ over one saddle at one site, by harmonic transition-state theory. Each takes its method's energies, and r²SCAN+rVV10's quantum vibrations of the atoms that the zero-point terms cover, with those under 50 cm⁻¹ raised to that. The spread is that of the methods with dispersion. It isn't the whole error, since tunnelling, other paths, anharmonic motion and the other atoms' entropy are left out. None is given where a barrier is too low for the theory, or from a molecule that the method binds by under 3kT. They haven't been checked against measurements, and aren't rates of growth or etching.", "tables": [{"of": "From the gas over saddle 1. It's for a free site and an ideal gas at 1 Torr, and holds while adsorbed molecules mostly desorb again. None is given where they would mostly fill the site.", "rates": [{"celsius": 25, "log10_per_second": {"r²SCAN+rVV10": null, "CCSD(T) on a cluster": -18.5, "HSE06-D3(BJ)": -16.0, "rev-vdW-DF2": -12.7, "RPBE": -21.4, "ωB97M-V on a cluster": -15.9}}, {"celsius": 250, "log10_per_second": {"r²SCAN+rVV10": -6.2, "CCSD(T) on a cluster": -9.6, "HSE06-D3(BJ)": -8.2, "rev-vdW-DF2": -6.3, "RPBE": -11.3, "ωB97M-V on a cluster": -8.2}, "spread_in_decades": 3.4}, {"celsius": 600, "log10_per_second": {"r²SCAN+rVV10": -2.8, "CCSD(T) on a cluster": -4.8, "HSE06-D3(BJ)": -4.0, "rev-vdW-DF2": -2.9, "RPBE": -5.8, "ωB97M-V on a cluster": -4.0}, "spread_in_decades": 2.0}]}, {"of": "From the adsorbed complex over saddle 1. The molecule can desorb instead, so this doesn't rank gases by how readily they react.", "rates": [{"celsius": 25, "log10_per_second": {"r²SCAN+rVV10": -13.0, "CCSD(T) on a cluster": -16.9, "HSE06-D3(BJ)": -14.7, "rev-vdW-DF2": -12.3, "RPBE": -13.6, "ωB97M-V on a cluster": -14.9}, "spread_in_decades": 4.6}, {"celsius": 250, "log10_per_second": {"r²SCAN+rVV10": -1.9, "CCSD(T) on a cluster": -4.2, "HSE06-D3(BJ)": -2.9, "rev-vdW-DF2": -1.5, "RPBE": null, "ωB97M-V on a cluster": -3.0}, "spread_in_decades": 2.7}, {"celsius": 600, "log10_per_second": {"r²SCAN+rVV10": 4.0, "CCSD(T) on a cluster": 2.7, "HSE06-D3(BJ)": 3.4, "rev-vdW-DF2": 4.3, "RPBE": null, "ωB97M-V on a cluster": 3.4}, "spread_in_decades": 1.6}]}, {"of": "Backwards from the path's end over saddle 1. The molecule can desorb instead, so this doesn't rank gases by how readily they react.", "rates": [{"celsius": 25, "log10_per_second": {"r²SCAN+rVV10": -7.8, "CCSD(T) on a cluster": -11.3, "HSE06-D3(BJ)": -8.9, "rev-vdW-DF2": -6.9, "RPBE": null, "ωB97M-V on a cluster": -9.4}, "spread_in_decades": 4.4}, {"celsius": 250, "log10_per_second": {"r²SCAN+rVV10": 0.6, "CCSD(T) on a cluster": -1.4, "HSE06-D3(BJ)": 0.0, "rev-vdW-DF2": 1.1, "RPBE": null, "ωB97M-V on a cluster": -0.3}, "spread_in_decades": 2.5}, {"celsius": 600, "log10_per_second": {"r²SCAN+rVV10": 5.1, "CCSD(T) on a cluster": 3.9, "HSE06-D3(BJ)": 4.7, "rev-vdW-DF2": 5.4, "RPBE": null, "ωB97M-V on a cluster": 4.5}, "spread_in_decades": 1.5}]}]}, "notes": ["A separate search over sites and conformers found no product of this equation alone that lies more than 0.05 eV below this path's."], "states": {"about": "All of these are r²SCAN+rVV10's, unless a key names another method. An atom's number is its place in the cell, and a bonded neighbour is any atom within about 1.3 times the sum of the covalent radii, which at a saddle can be a mere contact. Energies count from the surface before the step, with any arriving gas far away. An imaginary wavenumber is from DFT's curvature along a direction that the optimiser's model gave, so its size is roughly a lower limit. Stiff vibrations are the harmonic ones above 1300 cm⁻¹, of the atoms around the reacting bonds alone. A slab's gap and edges are those of the whole thin slab at its k-points, surface states and underside included, so they aren't the material's own. Where a molecule has no bound empty level, its LUMO is a state of its box. The dipole is the whole cell's, and is positive where its positive end is on top. Bader's charges are from VASP's smooth valence density, in basins that critic2 found, and in tests lay up to 0.23 e from those of our DFT code (about 6% of Si's, and 10% of H's). ", "in_order": [{"state": "the surface before the step", "is": "a minimum", "lengths_Å": {"Si81–O85": 1.61}, "bonded_neighbours_Å": {"Si81": "O85 1.61, Cl114 2.02, Cl111 2.02, Cl112 2.03", "O85": "Si81 1.61, Si61 1.62"}, "bader_charges_e": {"Si81": 3.0, "O85": -1.62}, "gap_eV": {"r²SCAN+rVV10": 6.62, "HSE06-D3(BJ)": 7.49}, "band_edges_from_the_vacuum_eV": {"r²SCAN+rVV10": {"highest_filled": -8.18, "lowest_empty": -1.56}, "HSE06-D3(BJ)": {"highest_filled": -8.91, "lowest_empty": -1.42}}, "dipole_e_Å": -0.1, "angles_deg": {"Si81–O85–Si61": 142}}, {"state": "the arriving gas", "is": "a molecule of HF", "lengths_Å": {"F116–H117": 0.92}, "stiff_vibrations_per_cm": [4055], "bonded_neighbours_Å": {"F116": "H117 0.92", "H117": "F116 0.92"}, "bader_charges_e": {"F116": -0.77, "H117": 0.77}, "homo_lumo_gap_eV": {"r²SCAN+rVV10": 9.72, "HSE06-D3(BJ)": 10.73}}, {"state": "the adsorbed complex", "is": "a minimum off the path, the lowest that was found with the gas whole, which may lie at another site", "energy_eV": -0.7, "lengths_Å": {"F116–H117": 0.99, "H117–O78": 1.47, "F116–H108": 1.77}, "stiff_vibrations_per_cm": [2719], "bonded_neighbours_Å": {"O78": "H115 0.99, Si54 1.65", "H108": "O105 0.97", "F116": "H117 0.99", "H117": "F116 0.99"}, "bader_charges_e": {"O78": -1.48, "H108": 0.68, "F116": -0.81, "H117": 0.76, "sum over the atoms from the gas": -0.05}, "gap_eV": {"r²SCAN+rVV10": 6.6, "HSE06-D3(BJ)": 7.57}, "dipole_e_Å": -0.39}, {"state": "the path's start", "is": "a minimum", "energy_eV": -0.46, "lengths_Å": {"Si81–F116": 3.51, "O85–H117": 3.38, "F116–H117": 0.97, "Si81–O85": 1.62}}, {"state": "saddle 1", "is": "a saddle", "energy_eV": 0.9, "lengths_Å": {"Si81–F116": 1.96, "O85–H117": 1.19, "F116–H117": 1.2, "Si81–O85": 1.74}, "angles_deg": {"H117–F116–Si81": 75, "O85–Si81–F116": 71, "F116–H117–O85": 129, "Si81–O85–H117": 85}, "imaginary_wavenumber_per_cm": 889, "stiff_vibrations_per_cm": [1778], "bonded_neighbours_Å": {"Si81": "O85 1.74, F116 1.96, Cl112 2.04, Cl114 2.04, Cl111 2.09", "O85": "H117 1.19, Si61 1.67, Si81 1.74", "F116": "H117 1.20, Si81 1.96", "H117": "O85 1.19, F116 1.20"}, "bader_charges_e": {"Si81": 3.0, "O85": -1.56, "F116": -0.8, "H117": 0.71}, "gap_eV": {"r²SCAN+rVV10": 5.99, "HSE06-D3(BJ)": 6.84}, "dipole_e_Å": -0.37}, {"state": "intermediate 1", "is": "a minimum", "energy_eV": 0.07, "lengths_Å": {"Si81–F116": 1.66, "O85–H117": 1.02, "F116–H117": 2.12, "Si81–O85": 1.82}}, {"state": "saddle 2", "is": "a saddle", "energy_eV": 0.22, "lengths_Å": {"Si81–F116": 1.65, "O85–H117": 1.0, "F116–H117": 2.09, "Si81–O85": 1.96}, "angles_deg": {"H117–F116–Si81": 82, "O85–Si81–F116": 79, "F116–H117–O85": 89, "Si81–O85–H117": 109}, "stiff_vibrations_per_cm": [1334, 3075], "bonded_neighbours_Å": {"Si81": "F116 1.65, O85 1.96, Cl114 2.05, Cl112 2.08, Cl111 2.11", "O85": "H117 1.00, Si61 1.68, Si81 1.96", "F116": "Si81 1.65", "H117": "O85 1.00"}, "bader_charges_e": {"Si81": 3.01, "O85": -1.54, "F116": -0.85, "H117": 0.71}, "gap_eV": {"r²SCAN+rVV10": 5.46, "HSE06-D3(BJ)": 6.35}, "dipole_e_Å": -0.62}, {"state": "the path's end", "is": "a minimum", "energy_eV": -0.36, "lengths_Å": {"Si81–F116": 1.59, "O85–H117": 0.97, "F116–H117": 2.45, "Si81–O85": 3.42}, "stiff_vibrations_per_cm": [3581], "bonded_neighbours_Å": {"Si81": "F116 1.59, Cl111 2.01, Cl114 2.01, Cl112 2.02", "O85": "H117 0.97, Si61 1.61", "F116": "Si81 1.59", "H117": "O85 0.97"}, "bader_charges_e": {"Si81": 3.01, "O85": -1.49, "F116": -0.84, "H117": 0.69}, "gap_eV": {"r²SCAN+rVV10": 6.42, "HSE06-D3(BJ)": 7.47}, "dipole_e_Å": -0.02}, {"state": "the surface after the step", "is": "a minimum", "lengths_Å": {"O85–H117": 0.98}, "stiff_vibrations_per_cm": [3503], "bonded_neighbours_Å": {"O85": "H117 0.98, Si61 1.62", "H117": "O85 0.98"}, "bader_charges_e": {"O85": -1.5, "H117": 0.71}, "gap_eV": {"r²SCAN+rVV10": 6.68, "HSE06-D3(BJ)": 7.77}, "band_edges_from_the_vacuum_eV": {"r²SCAN+rVV10": {"highest_filled": -8.21, "lowest_empty": -1.53}, "HSE06-D3(BJ)": {"highest_filled": -9.15, "lowest_empty": -1.38}}, "dipole_e_Å": -0.15}, {"state": "the leaving gas", "is": "a molecule of SiCl₃F", "lengths_Å": {"Si81–F116": 1.57}, "bonded_neighbours_Å": {"Si81": "F116 1.57, Cl111 2.01, Cl114 2.01, Cl112 2.01", "F116": "Si81 1.57"}, "bader_charges_e": {"Si81": 3.03, "F116": -0.83}, "homo_lumo_gap_eV": {"r²SCAN+rVV10": 7.5, "HSE06-D3(BJ)": 8.22}}]}, "structures": {"about": "Positions in Å of the reacting groups and the atoms that hold them, with the vacuum along +z. The minima and saddles are r²SCAN+rVV10's. The slab is periodic in its plane, so two bonded atoms may be printed a cell apart.", "the path's start": "Si61 7.48 14.18 11.85; Si81 6.49 13.46 14.58; O85 6.48 13.51 12.96; Cl111 7.86 14.76 15.33; Cl112 6.96 11.61 15.23; Cl114 4.67 14.01 15.29; F116 4.03 11.05 13.96; H117 4.45 10.82 13.11", "saddle 1": "Si61 7.46 14.22 11.85; Si81 6.44 13.32 14.71; O85 6.46 13.50 12.98; Cl111 7.74 14.89 15.14; Cl112 7.51 11.78 15.50; Cl114 4.78 14.00 15.68; F116 5.28 11.95 13.92; H117 5.76 12.53 12.98", "saddle 2": "Si61 7.45 14.16 11.86; Si81 6.04 13.17 14.78; O85 6.38 13.33 12.86; Cl111 7.84 14.24 14.98; Cl112 6.42 11.99 16.45; Cl114 4.67 14.63 15.17; F116 5.04 12.00 14.18; H117 5.86 12.63 12.37", "the path's end": "Si61 7.39 14.12 11.88; Si81 5.08 11.89 15.69; O85 6.38 13.41 12.91; Cl111 7.06 11.67 15.91; Cl112 4.07 10.73 17.00; Cl114 4.49 13.80 15.84; F116 4.69 11.37 14.24; H117 6.01 12.57 12.57"}, "run_times": ["search for the lowest product with the learned potential PET-MAD and D3(BJ), 3 runs (113 to 117 atoms): 420 to 752 s each on 16 vCPUs (AMD EPYC).", "relaxations with the learned potential PET-MAD and D3(BJ) (115 atoms): 451 s on 8 vCPUs (AMD EPYC).", "search for the step's paths with the learned potential PET-MAD and D3(BJ) (117 atoms): 3,313 s on 16 vCPUs (AMD EPYC).", "starts for a second search with the learned potential PET-MAD and D3(BJ) (117 atoms): 482 s on 8 vCPUs (AMD EPYC).", "searches for saddles and their ends with a learned potential, and not DFT (117 atoms): 251 s on one shared H100.", "single points on a second search's paths with the learned potential PET-MAD and D3(BJ) (117 atoms): 246 s on 4 vCPUs (AMD EPYC).", "first guesses at the step's saddles with the learned potential PET-MAD and D3(BJ) (117 atoms): 337 s on 16 vCPUs (AMD EPYC).", "relaxations with a learned potential, and not DFT (112 atoms): 36 s on one shared H100.", "checks of the proposed structures with the learned potential PET-MAD and D3(BJ) (117 atoms): 34 s on 8 vCPUs (AMD EPYC).", "single points of a molecule or a capped cluster in HSE06-D3(BJ), ωB97M-V, r²SCAN+rVV10, in a triple-zeta basis, in PySCF, 8 runs (2 to 11 atoms): 10 to 97 s each on 8 vCPUs (AMD EPYC).", "CCSD(T) of a molecule or a capped cluster in a triple-zeta basis, with MP2 in a quadruple-zeta one, in PySCF, 4 runs (2 to 9 atoms): 10 to 123 s each on 8 vCPUs (AMD EPYC).", "CCSD(T) of a molecule or a capped cluster in a triple-zeta basis, with MP2 in a quadruple-zeta one, in PySCF, 4 runs (11 atoms): 102 to 261 s each on 16 vCPUs (AMD EPYC, Intel Xeon)."]}